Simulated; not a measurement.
{"formula": "Hf6NbZn5", "space_group": "Immm", "property": "plasma frequency and Fermi velocity", "method": {"name": "r²SCAN", "program": "The DFT code and BoltzTraP2 26.3.1", "known_error": "In our tests on 28 metals, its plasma frequencies missed the measured ones by 13% in the median and were mostly too high, most of all in the magnets Fe and FeSn, at 1.7 and 2.6 times the measured."}, "notes": ["BoltzTraP2 interpolated the bands from 2800 irreducible k-points. The sums over the Fermi surface are at 300 K, without spin–orbit coupling. The plasma frequency is Drude's, unscreened. All electrons are taken to have one mean free path λ, which isn't calculated. Correlations that make electrons heavier are left out."], "values": {"plasma_frequency_eV": 2.61, "rms_fermi_velocity_1e5_m_per_s": 2.49, "resistivity_times_mean_free_path_1e-16_ohm_m2": 18.9, "lowest_plasma_frequency_eV": 2.37, "highest_plasma_frequency_eV": 2.78, "resistivity_times_mean_free_path_along_best_axis_1e-16_ohm_m2": 17.3, "resistivity_times_mean_free_path_along_worst_axis_1e-16_ohm_m2": 22.4}, "structure": {"cell": {"a": 4.71, "b": 6.569, "c": 14.088}, "sites": [["Hf", "4g", 0, 0.2523, 0], ["Hf", "8l", 0, 0.25, 0.3329], ["Nb", "2b", 0, 0.5, 0.5], ["Zn", "2c", 0.5, 0.5, 0], ["Zn", "4i", 0, 0, 0.1623], ["Zn", "4j", 0.5, 0, 0.3325]], "relaxed_in": "r²SCAN", "starting_structure": "a calculated one from the Alexandria database"}, "ground_state": {"method": "r²SCAN", "program": "dft", "energy_above_hull_meV_per_atom": 23, "magnetic_order": "none"}, "notes_on_the_results": {"notes": ["The plasma frequency is 2.78 eV along b, 2.67 along a and 2.37 along c, with a root mean square of 2.61. On their own k-mesh, these sums have 0.76 states per eV and atom at the Fermi level.", "The resistivity times λ is 17.3 × 10⁻¹⁶ Ω m² along b, 17.8 along a and 22.4 along c, with a harmonic mean of 18.9."]}, "run_times": {"this_property": ["r²SCAN single point with band energies, 10 runs (12 atoms, 192 k-points): from 19 s (bands at 159 k-points) to 78 s (bands at 1,400 k-points) on 16 vCPUs (Intel Xeon), summing to 6.2 min.", "BoltzTraP2, band interpolation and Boltzmann transport, 5 runs (12 atoms): from 2 s (6 bands, 65 irreducible k-points) to 40 s (7 bands, 2,800 irreducible k-points) on 4 vCPUs (AMD EPYC), summing to 54 s.", "Together these used 1.7 vCPU-hours."]}}